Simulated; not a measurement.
{"step": "Ru(Me-amd)2(CO)2* → Ru(Me-amd)(CO)2* + Me-amd*", "covered_by": "B*, 40 in the cell, or 23.6 a nm²", "abbreviations": {"Me-amd": "N,N'-dimethylacetamidinate, C4H9N2"}, "face": "Ru(10-15)", "about": "Part of a network of reactions for the thermal atomic layer deposition of Ru on itself. The slab was cut from the crystal at rev-vdW-DF2's lattice (a = 2.711, c = 4.276 Å), and is 7.2 Å thick, with its lowest 50% of atoms held. It has narrow (0001) terraces, between steps of both close-packed sorts. In rev-vdW-DF2's tests of this slab with Cl, CO and an adatom, a finer k-mesh than the energies' moved an energy of adsorption by up to 0.01 eV (0.6%), a wider cell (where the site was the same) by 0.01 eV (0.6%), and more held layers by 0.13 eV (7.0%), where the percentages are of those energies' mean size.", "method": "Plane-wave PAW DFT in our DFT code. rev-vdW-DF2 made the structures and vibrations, from starts that learned potentials proposed, and r²SCAN+rVV10, optB88-vdW and RPBE are single points on those structures. optB88-vdW is close kin to rev-vdW-DF2, so their agreement shows little. RPBE has no dispersion, so it binds large fragments too weakly, to the slab and to each other. A star marks what is adsorbed. Energies are electronic, with no zero-point energy unless they say so. PET-MAD ran with D3 dispersion. The slab is Ru100, with its lowest 50 atoms held, in a cell of 1.69 nm² by 30 Å, with a dipole correction. Its k-mesh is 2×2 shifted for structures and 2×2 shifted for energies, which are extrapolated from a Gaussian smearing of 0.2 eV. Each energy had a search for lower electronic states. rev-vdW-DF2's also tested for a magnet, and the other methods have spin only where it found one. In a bond or a structure the slab's atoms are marked (s) and the layer's (l), and z is from the slab's highest atom under the layer alone. Atoms count as bonded within 1.22 times the sum of their covalent radii plus 0.1 Å, and hollows of different stacking aren't told apart. Wavenumbers are with the slab held still, so by the reduced mass the stretch of a bond to one of its atoms is too low, by up to about half where that atom is much the lighter. The layer is held still too, so the stretch of a heavy atom's bond to one of its light atoms can be several times too low. The layer serves as the surface. Its atoms stay near their places in the lowest arrangement found in which all touch the slab, and none of the slab's moves by over about 1.8 Å. Each energy is taken against that layer alone. Whatever the equation names is added to the whole layer. Whether such a layer would form, or last at a process's temperature, isn't tested here. Each reactant and product is at its lowest found, in a cell of its own with the whole layer. But Ru(Me-amd)2(CO)2* was sought by landing the free molecule, so a lower form may lie behind a barrier. A path may pass through such a form, and the values still count from the given one.", "the_layer_alone_in_rev-vdW-DF2": {"copies_by_their_bonds": {"B to 2 Ru": 11, "B to 3 Ru": 11, "B to 4 Ru": 8, "B to 5 Ru": 6, "B to 6 Ru": 3, "B to 1 Ru": 1}, "contacts_of_bonding_length_between_copies": {"B–B": 59}, "copies_under_a_slab_atom": 5, "it_rebuilds_the_face": "It moves atoms of the slab by up to about 1.5 Å."}, "search": "The learned potential PET-MAD began 32 scans, and refined the lowest. DFT tried 1 of its lowest paths, and a lower one may exist. Moves between sites are taken to be faster than the step.", "known_errors": ["Against 15 barriers of small molecules on Ru, Rh, Ir and NiAl, derived from measurements (three are those of functionals that match molecular beams, one of them RPBE), the mean absolute error was 0.41 eV (46% of the mean size) in rev-vdW-DF2, 0.50 (55%) in r²SCAN+rVV10, 0.35 (39%) in optB88-vdW and 0.16 (18%) in RPBE. On average rev-vdW-DF2 put the 7 from the gas 0.56 eV (77%) too low, the 5 splittings on the surface 0.29 eV (31%) too low and the 3 recombinations 0.28 eV (22%) too high. In rev-vdW-DF2, 29 differences between them of over 0.2 eV (0.87 on average) were 58% off, and 86% had the right sign. So rev-vdW-DF2 missed our pass mark (0.2 eV and 25%, with differences under 50% off and 85% right in sign). RPBE met it. Trends between faces are barely tested. No measured case had a halogen, a precursor or a large ligand, or was on Mo or a silicide.", "In all 26 whole reactions that were checked against tabulated enthalpies (of metal halides, carbonyls and RuO₄), all four methods put the way from the gaseous precursor to the film too far uphill, by a mean 1.6 to 1.9 eV a molecule (47% to 57% of the mean size). Their spread doesn't show this error, and how it's shared among the steps is unknown.", "That check is of clean faces. Among spectators only two values were checked, water's binding among O on Ru and CO's barrier to burning among O on Rh (with 0.44 of a layer, against the measured 0.5), and the mean absolute error was 0.18 eV (20% of the mean size) in rev-vdW-DF2, 0.33 (37%) in r²SCAN+rVV10, 0.18 (21%) in optB88-vdW and 0.27 (30%) in RPBE. These are too few for a pass.", "A lower arrangement may exist. A fragment that is no step's reactant has seldom had such a start.", "Of 161 random states and tops on covered faces, a search twice as long from another seed found one lower by over 0.1 eV for 29 (18%), by 1.12 eV at most, and only a higher one for 25. It found one for 1 of the 2 that had none.", "In 14 random cases with no spin in the narrower cells, VASP's r²SCAN+rVV10 gave the saddles' heights over their two ends within 0.008 eV of this program's on average (1.0% of their mean size), and 0.04 eV at worst."], "outcome": "The top is a saddle that was converged on DFT's forces, with a negative curvature along its mode. DFT relaxations from its two sides gave the structures before and after it. Those could stop at 0.05 eV/Å, so either may be a shelf and no true minimum.", "top_above_the_reactants_eV": {"covered": {"rev-vdW-DF2": 1.35, "r²SCAN+rVV10": 1.39, "optB88-vdW": 1.4, "RPBE": 1.92, "range": "0.57 eV, 38% of their mean size (0.05 eV without RPBE)"}, "clean": {"rev-vdW-DF2": 0.14, "r²SCAN+rVV10": 0.12, "optB88-vdW": 0.08, "RPBE": 0.04}}, "top_above_the_free_molecule_eV": {"covered": {"rev-vdW-DF2": -2.17, "r²SCAN+rVV10": -2.24, "optB88-vdW": -2.32, "RPBE": 0.51, "range": "2.83 eV, 156% of their mean size (0.15 eV without RPBE)", "signs": "differ, but only by RPBE's"}, "clean": {"rev-vdW-DF2": -5.53, "r²SCAN+rVV10": -6.32, "optB88-vdW": -5.47, "RPBE": -1.84}}, "top_above_the_products_eV": {"covered": {"rev-vdW-DF2": 5.67, "r²SCAN+rVV10": 5.82, "optB88-vdW": 5.49, "RPBE": 5.43, "range": "0.39 eV, 7% of their mean size (0.33 eV without RPBE)"}, "clean": {"rev-vdW-DF2": 1.69, "r²SCAN+rVV10": 1.75, "optB88-vdW": 1.64, "RPBE": 2.12}}, "reaction_energy_eV": {"covered": {"rev-vdW-DF2": -4.32, "r²SCAN+rVV10": -4.43, "optB88-vdW": -4.09, "RPBE": -3.5, "range": "0.93 eV, 23% of their mean size (0.34 eV without RPBE)", "signs": "agree"}, "clean": {"rev-vdW-DF2": -1.55, "r²SCAN+rVV10": -1.64, "optB88-vdW": -1.56, "RPBE": -2.07}}, "rise_of_the_top_from_the_clean_face_eV": {"rev-vdW-DF2": 3.36, "r²SCAN+rVV10": 4.08, "optB88-vdW": 3.15, "RPBE": 2.35, "range": "1.73 eV, 53% of their mean size (0.93 eV without RPBE)", "signs": "agree"}, "rates": {"about": "By transition-state theory, at kT/h over the highest in free energy of the top and the two sides, with no tunnelling, diffusion or count of equivalent paths. Where two fragments meet, a constant is per site, and is to be multiplied by both coverages. The adsorbate's atoms vibrate harmonically on a rigid slab, with imaginary modes and those under 50 cm⁻¹ raised to that, which understates the entropy of what is loosely bound. They leave out the layer's own vibrations and the entropy of its arrangements.", "°C": [200, 300, 400], "forward": {"rev-vdW-DF2_zero_point_change_to_the_top_eV": -0.06, "rev-vdW-DF2_prefactor_over_the_top_at_300_°C_per_s": "5.9e+12", "log10_rate_constant_per_s": {"rev-vdW-DF2": [-1.0, 1.4, 3.2], "r²SCAN+rVV10": [-1.5, 1.1, 2.8], "optB88-vdW": [-1.5, 1.0, 2.8], "RPBE": [-7.2, -3.6, -1.2], "range": [6.2, 5.0, 4.4], "range_without_RPBE": [0.5, 0.4, 0.4]}}, "backward": {"rev-vdW-DF2_zero_point_change_to_the_top_eV": -0.14, "rev-vdW-DF2_prefactor_over_the_top_at_300_°C_per_s": "1.8e+15", "log10_rate_constant_per_s": {"rev-vdW-DF2": [-43.7, -33.3, -26.0], "r²SCAN+rVV10": [-45.3, -34.6, -27.1], "optB88-vdW": [-41.8, -31.7, -24.6], "RPBE": [-41.1, -31.2, -24.2], "range": [4.2, 3.4, 2.9], "range_without_RPBE": [3.5, 2.9, 2.5]}}, "from_the_gas": {"about": "Of an ideal gas that is trapped at every collision, and then either leaves or takes this step, on 15 sites a nm².", "collisions_per_site_and_s_at_10_Pa": [4500.0, 4100.0, 3700.0], "log10_chance_per_collision": {"rev-vdW-DF2": [0.0, 0.0, 0.0], "r²SCAN+rVV10": [0.0, 0.0, 0.0], "optB88-vdW": [0.0, 0.0, 0.0], "RPBE": [-15.5, -14.4, -13.6], "range": [15.5, 14.4, 13.6], "range_without_RPBE": [0.0, 0.0, 0.0]}}}, "in_rev-vdW-DF2": {"apart": {"Ru(Me-amd)2(CO)2*": "N to 1 B; C to 1 B; O to 1 B", "Ru(Me-amd)(CO)2*": "Ru to 3 B and 3 Ru; N to 1 B (×2); C to 1 B; C to 1 Ru", "Me-amd*": "N to 1 B (×2)"}, "along_the_path": {"before": {"eV_against_the_top_on_the_structures_mesh": -1.35, "parting_Ru1–N6_Å": 2.08, "bonded": "N to 1 B; C to 1 B; O to 1 B"}, "top": {"eV_against_the_top_on_the_structures_mesh": 0.0, "parting_Ru1–N6_Å": 3.21, "bonded": "Ru to 1 B; N to 1 B and 1 Ru; C to 1 B; O to 1 B"}, "after": {"eV_against_the_top_on_the_structures_mesh": -0.04, "parting_Ru1–N6_Å": 3.88, "bonded": "Ru to 2 B; N to 1 B and 1 Ru; C to 1 B; O to 1 B"}}, "at_the_top": {"bonds_to_the_slab_Å": {"Ru1–B(l)": [2.44], "N12–B(l)": [1.51], "N12–Ru(s)": [2.31], "C34–B(l)": [1.56], "O35–B(l)": [1.47]}, "own_bonds_Å": {"C2–N6": 1.45, "N6–C7": 1.27, "C7–C8": 1.5, "C7–N12": 1.45, "N12–C13": 1.48, "Ru1–N21": 2.03, "C17–N21": 1.44, "N21–C22": 1.35, "C22–C23": 1.5, "Ru1–N27": 2.25, "C22–N27": 1.32, "N27–C28": 1.44, "Ru1–C32": 1.84, "C32–O33": 1.16, "Ru1–C34": 1.93, "C34–O35": 1.32}, "bader_charge_e": -1.46, "bader_charges_e": {"Ru1": 0.93, "C2": 0.34, "N6": -1.11, "C7": 0.99, "C8": 0.01, "N12": -1.32, "C13": 0.29, "C17": 0.37, "N21": -1.07, "C22": 1.03, "C23": 0.01, "N27": -1.16, "C28": 0.37, "C32": 0.92, "O33": -1.12, "C34": -0.04, "O35": -1.3}, "work_function_eV": {"the_layer_alone": 5.21, "with_it": 4.36}, "wavenumbers_cm-1": "43i 38 48 50 59 65 70 81 86 92 103 107 112 113 118 125 138 148 170 192 199 204 233 238 267 274 288 293 301 341 368 387 478 499 507 524 542 549 556 557 577 588 636 644 781 817 850 923 950 989 1005 1026 1053 1058 1074 1081 1088 1105 1105 1116 1132 1147 1191 1217 1240 1344 1346 1374 1376 1389 1393 1402 1409 1410 1414 1419 1420 1426 1430 1432 1433 1446 1449 1478 1546 1652 1949 2850 2892 2904 2918 2921 2930 2947 2958 2959 2975 2985 2994 2999 3012 3017 3022 3042 3044", "structure_Å": "Ru1 0.00 0.00 2.70; C2 -1.39 3.85 4.16; H3 -1.74 4.77 3.66; H4 -0.92 4.13 5.12; H5 -2.27 3.22 4.38; N6 -0.48 3.11 3.30; C7 0.58 3.67 2.87; C8 1.08 5.04 3.21; H9 2.12 5.18 2.89; H10 0.48 5.79 2.67; H11 0.98 5.24 4.28; N12 1.37 2.86 1.97; C13 2.59 2.35 2.64; H14 2.31 1.87 3.59; H15 3.09 1.63 1.99; H16 3.29 3.18 2.84; C17 -1.27 -2.85 3.01; H18 -2.01 -2.58 2.24; H19 -1.73 -2.70 4.00; H20 -1.02 -3.91 2.88; N21 -0.10 -2.02 2.84; C22 1.15 -2.26 3.29; C23 1.65 -3.63 3.67; H24 2.67 -3.79 3.30; H25 1.01 -4.41 3.24; H26 1.65 -3.75 4.76; N27 1.84 -1.13 3.32; C28 3.24 -1.03 3.65; H29 3.82 -0.67 2.78; H30 3.67 -1.99 3.97; H31 3.38 -0.31 4.47; C32 -0.71 0.23 4.38; O33 -1.20 0.40 5.42; C34 -1.63 0.60 1.86; O35 -2.87 0.15 1.85; B(l) 0.31 0.51 0.33; Ru(s) 1.74 3.66 -0.17; B(l) 0.61 2.10 0.91; B(l) -1.12 1.52 0.70; B(l) -3.27 0.06 0.44"}}, "notes": ["Ru(Me-amd)2(CO)2* is bound differently on the clean face (Ru to 2 Ru; N to 1 Ru (×3); C to 1 Ru (×3); N to 2 Ru; O to 1 Ru), so the two faces' values are of unlike states.", "Ru(Me-amd)2(CO)2* is taken as it lands from the gas, with no full bond from its Ru to the slab. A form with one may be much lower, and may be the one in which it lands on another face.", "Ru(Me-amd)(CO)2* is bound differently on the clean face (Ru to 5 Ru; N to 1 Ru (×2); C to 1 Ru (×2)), so the two faces' values are of unlike states.", "Some of the clean face's values are from a cell of another width."], "doubts": ["Some of these results are doubtful; see the notes after them."], "notes_on_the_results": {"doubts": ["In rev-vdW-DF2 1 of 4 starts of Ru(Me-amd)2(CO)2* on the clean face didn't stay as they were. The lowest of those became Ru(Me-amd)(CO)2* + Me-amd*, 0.19 eV below the given state, which may be short-lived.", "In rev-vdW-DF2 the minimum just after the top is shallow, and lies about 5.63 eV above the products' own states. The way on from there wasn't followed, so the barrier may be too low."]}, "run_times": ["a search for a fragment's layers with the learned potential PET-MAD (140 atoms): 4,195 s on 16 vCPUs (Intel Xeon).", "anneals by molecular dynamics, and relaxations with a learned potential, and not DFT (140 atoms): 106 s on one shared H100.", "relaxations with a learned potential, and not DFT (140 atoms): 2 s on one shared H100.", "rev-vdW-DF2 relaxation of a slab in our DFT code, 5 runs (140 atoms): 233 to 604 s each on 16 vCPUs (AMD EPYC, Intel Xeon).", "rev-vdW-DF2 single point on a slab in our DFT code, with a search for lower electronic states, 4 runs (140 to 175 atoms): 123 to 3,201 s each on 16 vCPUs (Intel Xeon).", "a search for a fragment's poses with the learned potential PET-MAD (175 atoms): 3,160 s on 16 vCPUs (AMD EPYC).", "a search for a step's saddles with the learned potential PET-MAD (175 atoms): 5,301 s on 16 vCPUs (Intel Xeon).", "rev-vdW-DF2 search for a saddle and its ends in our DFT code, with the learned potential PET-MAD choosing the steps (175 atoms): 13,039 s on 16 vCPUs (Intel Xeon).", "r²SCAN+rVV10 single point on a slab in our DFT code, with a search for lower electronic states, 2 runs (140 to 175 atoms): 454 to 580 s each on 16 vCPUs (AMD EPYC, Intel Xeon).", "optB88-vdW single point on a slab in our DFT code, with a search for lower electronic states, 2 runs (140 to 175 atoms): 136 to 151 s each on 16 vCPUs (AMD EPYC, Intel Xeon).", "RPBE single point on a slab in our DFT code, with a search for lower electronic states, 2 runs (140 to 175 atoms): 116 to 364 s each on 16 vCPUs (AMD EPYC, Intel Xeon).", "rev-vdW-DF2 force constants of an adsorbate by finite differences in our DFT code, 6 runs (175 atoms): 2,224 to 7,293 s each on 16 vCPUs (Intel Xeon)."]}